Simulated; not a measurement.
{"formula": "LaAu10Bi", "space_group": "Pmmm", "property": "orbital make-up of the electronic states", "method": {"name": "r²SCAN, with Löwdin's projections of the states", "program": "our DFT code", "known_error": "In our tests on 61 crystals, our DFT code and VASP agreed within 0.05 eV on a centre and 1 point on a share nine times in ten, but another choice of orbitals often changes a share by 10 to 60% of itself, and typically moves a centre by 0.1 eV, or by 0.3 for an early metal's d and 0.7 for a metal's p."}, "notes": ["Our DFT code projects the states on free atoms' orbitals, made orthogonal by Löwdin's method, and our own script averages over energy, so counts and shares are approximate.", "A shell's centre is the mean energy of the middle 80% of its filled states, over all its element's atoms, and its marks are the means around their 10% and 90% points. Its count includes its share of the bonds, so a formally empty shell has one too.", "Energies are from the Fermi level, and states are counted down to −12 eV, or −17 for La 5d, Bi 6s and Bi 6p. A shell may have gaps between its marks, so its centre is a mean and needn't be a level. Weight in a distant band can pull a mark far out, and the centre too.", "Densities of states are of both spins, and are converged to about 5%, except beside narrow peaks and in dips. Those at the Fermi level are averaged over about 0.1 eV, so beside a steep edge they take in its tail.", "The rest of the states lies in shells that aren't named, such as most elements' outer s, or in no orbital, as between the atoms. Most metals' empty p shells aren't projected on, so their neighbours' counts and shares take in part of that weight.", "The d shell of La is wide enough to take in part of the neighbours' states, so its weight in the filled states and at the Fermi level can be too high.", "The f shell of La is empty in the free atom, so its count is mixed in from other states, and its weight in the filled states and at the Fermi level depends much on the projection.", "These states are calculated without spin–orbit coupling, which would split Au 5d and Bi 6p."], "values": {"filled_shells": {"La 5d": {"electrons_per_atom": 1.9, "centre_eV": -3.48, "lower_mark_eV": -6.6, "upper_mark_eV": -0.3}, "La 4f": {"electrons_per_atom": 0.2, "centre_eV": -2.51, "lower_mark_eV": -5.7, "upper_mark_eV": -0.2}, "Au 5d": {"electrons_per_atom": 9.7, "centre_eV": -4.48, "lower_mark_eV": -6.3, "upper_mark_eV": -2.6}, "Bi 6s": {"electrons_per_atom": 2.0, "centre_eV": -10.93, "lower_mark_eV": -11.5, "upper_mark_eV": -5.5}, "Bi 6p": {"electrons_per_atom": 3.3, "centre_eV": -2.55, "lower_mark_eV": -6.2, "upper_mark_eV": -0.3}}, "states_at_the_fermi_level_per_eV_per_atom": 0.36, "mean_states_per_eV_per_atom_in_ranges_from_the_fermi_level": {"−1.5 to 0 eV": 0.37, "−0.3 to 0 eV": 0.36, "0 to 0.3 eV": 0.35, "0 to 1.5 eV": 0.78}, "shares_at_the_fermi_level_percent": {"Bi 6p": 25, "Au 5d": 20, "La 5d": 14, "La 4f": 3, "the rest": 38}, "states_at_the_fermi_level_per_eV_per_atom_of_its_element": {"La 5d": 0.61, "La 4f": 0.14, "Au 5d": 0.087, "Bi 6s": 0.008, "Bi 6p": 1.07}}, "structure": {"cell": {"a": 4.638, "b": 5.613, "c": 9.658}, "sites": [["La", "1a", 0, 0, 0], ["Au", "1d", 0.5, 0, 0.5], ["Au", "1f", 0.5, 0.5, 0], ["Au", "2q", 0, 0, 0.3374], ["Au", "2r", 0, 0.5, 0.1727], ["Au", "4v", 0.5, 0.244, 0.2429], ["Bi", "1g", 0, 0.5, 0.5]], "relaxed_in": "r²SCAN", "starting_structure": "a calculated one from the Alexandria database"}, "ground_state": {"method": "r²SCAN", "program": "our DFT code", "energy_above_hull_meV_per_atom": 51, "magnetic_order": "none"}, "notes_on_the_results": {"notes": ["Within 1.5 eV of the Fermi level the density of states, per eV and atom and averaged over about 0.1 eV, is highest (4.09) at the upper end of that range. Within 1.5 eV of the Fermi level it is lowest (0.26) at the lower end of that range."]}, "run_times": {"this_property": ["Our DFT code, r²SCAN single point with density of states (12 atoms, 224 k-points, 1,176-point k-mesh for the density of states): 95 s on 16 vCPUs (Intel Xeon)."]}}